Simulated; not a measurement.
{"title": "A matched pair for the selective deposition of Ru: Ru(tmm)(CO)₃, with acetone as the inhibitor, on Ru(0001) and on SiOCH", "precursor": "Ru(tmm)(CO)₃ [tricarbonyl(trimethylenemethane)ruthenium]", "inhibitor": "acetone", "series": ["Selective deposition: Ru(tmm)(CO)₃ [tricarbonyl(trimethylenemethane)ruthenium], after each inhibitor, on two surfaces. The first is bare Ru(0001), and the second is methylated amorphous SiO₂ (a model of SiOCH), with 2.8 Si–CH₃ and 1.4 OH per nm²"], "method": "Plane-wave PAW DFT, on periodic slabs. Learned potentials quenched any glass and proposed the poses and paths, and r²SCAN+rVV10 refined the lowest, so it gives the structures, bond lengths and charges. The other functionals' energies are single points on those structures, with hybrids only where the slab has a gap. A lower pose or path may exist, and only a few sorts of first reaction were searched. On a layer those were up to three sorts at what is left of the surface, and one attack on the inhibitor.", "known_errors": "Such calculations failed our test of whether they predict a measured selectivity. A kinetic rule, which we fixed beforehand, turned their energies into a call of growth on one surface, on the other, or with no selectivity. It was right for 22 of 50 published cases (44%), where always saying “no selectivity” is right for 25. Of the 25 selective cases it got 6 and had 3 backwards, and it called 9 of the other 25 selective. Where all the functionals agreed it was right for 19 of 38. On 24 further cases it got 11, as does that same guess. This tests the slabs, the energies and that rule together, and says nothing of any one energy's accuracy. The simpler comparisons of rates that are given here weren't tested themselves, and neither they nor the methods' agreement should be read as a forecast of whether or where a film grows. Each surface is one small, ideal patch, which is taken to stay as it is. A rate is that of the most reactive site that was found, however scarce, so a face with few such sites can seem as reactive as one with many. Steps, grain boundaries, dirt, later reactions, the precursor's decomposition in the gas and the growth of nuclei are left out, so a ratio of first steps' rates isn't a film's selectivity. This method's transition states missed our check against measurements: r²SCAN+rVV10 put 18 of 19, mostly of small molecules on silicon and metals, lower against the gas than experiments do, and was off by 0.38 eV on average (76% of their mean size, or 3.7 decades in a rate at 250 °C), and rev-vdW-DF2 by 0.30 eV (59%). A second check judged r²SCAN+rVV10's mean errors by pass marks that we fixed beforehand. Its measurements are mostly of small molecules, and its desorptions mostly of weakly bound ones, near 200 K. The 55 free-energy barriers to desorption from metals were 22% off, mostly too high, which passes, but is no better than guessing one value for all (rev-vdW-DF2 was 30% off, mostly too low, and misses). Without Au and Ag r²SCAN+rVV10's error is 32%, which would miss. The 31 on bare oxides and graphite were 18% off, which passes (rev-vdW-DF2 was 29% off, and misses). The 20 prefactors of desorption were 1.5 decades off, mostly too high, which only just passes, but is no better than guessing one value for all. The 16 free-energy barriers to a first reaction on metals were 26% off, mostly too low, which misses (rev-vdW-DF2 was 26% off, mostly too low, and misses). The 14 free-energy barriers to a layer's decomposition on metals were 51% off, mostly too high, which misses, and is no better than guessing one value for all (rev-vdW-DF2 was 50% off, and misses). The worst was four times too high, in a perfect layer that left its fragments no free site, and 3 more layers gave no value. The 10 chances that a precursor reacts at a collision were 4.2 decades off, too high in 8, which misses, and is no better than guessing one value for all (rev-vdW-DF2 was 4.0 decades off, too high in 8, and misses). About half of those references are our estimates from the dose that saturates a face, whereas the calculation is for its best site. The 12 chances that H₂ or CH₄ reacts at a collision with a metal were 1.6 decades off, too high in 12, which passes (rev-vdW-DF2 was 1.0 decades off, too high in 10, and passes). The 43 full layers' densities were 27% off, which misses. On metals the outcome was right for 42 of 43 molecules that react on heating, and 18 of 27 that leave whole, which misses. Another 5 of its slowest cases hadn't ended. No rate was checked for a precursor of Mo, Ru or Hf, on a native oxide, or for any precursor on a layer. The SiOCH slab may not be in its lowest form. ", "definitions": "Energies are electronic ones, in eV, with no zero-point term. A binding energy, a top and a reaction energy count from the surface and the molecule apart, and are negative where they lie lower. A reaction's top is its highest saddle, or what stands in for one, and its products may lie higher still. Its barrier is that top above the whole molecule's bound state, as it's given. No barrier was searched between that state and the gas or a path's start, so the desorption barrier is taken as the binding's size. A reaction's values are those of the site where its path was followed, and its product may lie lower at another. A table of the fastest reaction's rates takes each method's own fastest at each temperature. But on a layer each reaction's way in from the gas was followed too, and gives the top where it's the harder step. A star marks what is bound to the surface, and ·H a molecule or ligand that has taken up a hydrogen.", "rates": {"about": "Rates are by transition-state theory, from each named method's energies on r²SCAN+rVV10's structures, with a value for each temperature. The spread is the range of the methods' logarithms. rev-vdW-DF2 and optB88-vdW are close kin, so their agreement shows little. Gases are ideal, with their translation, rigid rotation, symmetry number and spin. Calculated vibrations are r²SCAN+rVV10's harmonic ones, of the whole molecule and of the surface's light atoms that it engages. A small imaginary one counts as real, and any under 50 cm⁻¹ is raised to that. Estimated vibrations come from a rule of ours, which turns a gas's rigid motions into soft vibrations and is fitted to calculated ones, so their prefactors are only typical ones. On 919 calculated states, most of them outside that fit, it misses the free energy's thermal part by 12% on average (about 13-fold in a rate at 280 °C), and by far more with bulky ligands, so it's shifted to match a like calculated state where there is one. For a bulky precursor that is bonded or reacting on an insulator's layer, that shift instead comes from fits of ours to how tightly its structure is held, made on about 4,000 calculated states. With each face left out in turn, they miss those states' thermal part by 5% on average (about threefold in a rate at 250 °C). They're less sure in the most crowded states, and at a top that is no saddle. On a conductor's layer the same fits are used, and are less sure, since they were made on insulators. They're corrected there by half of their mean miss on the clean face, for that precursor or else for others. Every site is taken to cover 0.2 nm², to match the calculated one, to ignore its neighbours and to trap each molecule that strikes it while it's empty. Desorption follows from that by detailed balance. “At once” marks a constant over kT/h, about 10¹³ s⁻¹, where this theory fails and no spread is given. A reaction's rate is how fast an unreacted site is converted for good, if that were its only reaction. A product can fall back until its by-product leaves, or until a further step uses it up, which is assumed to take a second. Only the time that a site spends unreacted is counted, unless a reaction's note says otherwise, so a rate can exceed that step's. An H atom that splits off an arriving molecule on a metal is assumed not to return. The rate includes the wait for a molecule, so it can't exceed the collisions, and methods that all reach that limit may still differ on the barrier. Tunnelling, other conformers and a weakly bound molecule's free gliding are left out, so the spread isn't the whole error. These are single steps on an ideal face, and not rates of growth.", "celsius": [150, 250, 350], "pressures_Pa": {"precursor": 10, "inhibitor": 100}}, "surfaces": {"Ru(0001)": {"is": "bare Ru(0001)", "work_function_eV": {"r²SCAN+rVV10": 5.15}}, "SiOCH": {"is": "methylated amorphous SiO₂ (a model of SiOCH), with 2.8 Si–CH₃ and 1.4 OH per nm²", "note": "This is one patch of 1.5 nm² of one glass, whose sites differ from each other and from other patches'. It has strained small rings, and hollows about 5 Å deep. Its methyls are all on top, where a real low-k film also has them inside, and often pores.", "slab's_band_edges_from_the_vacuum_eV": {"r²SCAN+rVV10": {"highest_filled": -7.73, "lowest_empty": -1.43}, "HSE06-D3(BJ)": {"highest_filled": -8.57, "lowest_empty": -1.24}}}}, "precursor_on_the_clean_surfaces": {"Ru(0001)": {"doubts": ["Some of these results are doubtful; see the notes after them."], "whole_molecule": {"held_by": "10 bonds between its C and the face's Ru, 3 bonds between its Ru and the face's Ru and 1 bond between its O and the face's Ru", "shortest_distances_Å": {"its C to the face's Ru": 2.0, "its Ru to the face's Ru": 2.66, "its O to the face's Ru": 2.19}, "its_most_stretched_bond": "Ru–C, by 61%", "bader_charge_of_the_bound_molecule_e": -1.39, "binding_energy_eV": {"r²SCAN+rVV10": -4.17, "rev-vdW-DF2": -3.54, "optB88-vdW": -3.2, "spread": "0.97 eV (23%)"}, "vibrations": "calculated", "desorption": {"log10_prefactor_per_second_at_250_C": 18.9, "log10_rate_constant_per_second": {"r²SCAN+rVV10": [-32.3, -22.5, -15.8], "rev-vdW-DF2": [-24.7, -16.3, -10.7], "optB88-vdW": [-20.7, -13.1, -8.0], "spread": [11.6, 9.4, 7.8]}}}, "fastest_reaction_by_r²SCAN+rVV10_at_250_C": {"equation": "Ru(tmm)(CO)₃ → C₇H₅O₃Ru* + H*, by C–H scission", "doubts": ["Its top is the highest structure on the lowest way through all that DFT's search calculated, and may be no true saddle.", "Some of these results are doubtful; see the notes after them."], "sort": "scission of one of its C–H bonds", "lengths_at_its_top_Å": {"C–H, parting": 1.57}, "bader_charge_of_the_gas's_atoms_at_its_end_e": -1.74, "reaction_energy_eV": {"r²SCAN+rVV10": -4.55, "rev-vdW-DF2": -3.88, "optB88-vdW": -3.49, "spread": "1.06 eV (23%)"}, "vibrations": "calculated", "log10_prefactor_per_second_at_250_C": 13.1, "notes_on_the_results": {"doubts": ["An approximate top stands in for its transition state, so its rate is rough."]}}, "other_reactions": [{"equation": "Ru(tmm)(CO)₃ → Ru(tmm)(CO)₂* + CO*", "doubts": ["Some of these results are doubtful; see the notes after them."], "r²SCAN+rVV10": {"reaction_energy_eV": -4.26}, "notes_on_the_results": {"doubts": ["At 250 °C its product mostly falls back.", "Its top has no imaginary vibration among the atoms that were moved, so it's very flat, or needs more of the face to move.", "Its reaction energy is that of a lower form of the product, to which no way was calculated."]}}], "notes_on_the_results": {"doubts": ["The bound molecule has a bond far longer than in the gas (Ru–C, by 61%), so it's only loosely called whole. Its binding, and the barriers that count from it, are those of a molecule that has already opened or partly come apart."]}}, "SiOCH": {"cell": "1.45 nm², 109 atoms before the gas, 1×1 k-points and 540 eV", "whole_molecule": {"held_by": "1 hydrogen bond between its O and the face's H", "shortest_distances_Å": {"its O to the face's H": 2.1}, "bader_charge_of_the_bound_molecule_e": 0.0, "binding_energy_eV": {"r²SCAN+rVV10": -0.62, "rev-vdW-DF2": -0.55, "optB88-vdW": -0.78, "HSE06-D3(BJ)": -0.7, "ωB97M-V": -0.64, "spread": "0.23 eV (37%)"}, "vibrations": "calculated", "desorption": {"log10_prefactor_per_second_at_250_C": 17.4, "log10_rate_constant_per_second": {"r²SCAN+rVV10": [11.4, 12.6, "at once"], "rev-vdW-DF2": [12.3, "at once", "at once"], "optB88-vdW": [9.5, 11.0, 12.0], "HSE06-D3(BJ)": [10.5, 11.8, 12.7], "ωB97M-V": [11.2, 12.4, "at once"], "spread": [2.8, null, null]}}}, "fastest_reaction_by_r²SCAN+rVV10_at_250_C": {"equation": "O–H* + Ru(tmm)(CO)₃ → O–Ru(CO)₃(tmm·H)*", "doubts": ["Some of these results are doubtful; see the notes after them."], "sort": "addition of the face's O–H to its tmm ligand and its Ru", "lengths_at_its_top_Å": {"O–H, parting": 0.99, "H–C, forming": 1.87, "Ru–O, forming": 2.7}, "bader_charge_of_the_gas's_atoms_at_its_end_e": 0.73, "reaction_energy_eV": {"r²SCAN+rVV10": -0.94, "rev-vdW-DF2": -0.77, "optB88-vdW": -1.09, "HSE06-D3(BJ)": -0.95, "ωB97M-V": -1.05, "spread": "0.32 eV (34%)"}, "vibrations": "calculated", "log10_prefactor_per_second_at_250_C": 13.0, "notes_on_the_results": {"doubts": ["By r²SCAN+rVV10 at 250 °C its product mostly falls back, so its rate rests on the assumed further step, and would be higher if that is quicker.", "Its saddle is very loose, or another motion's.", "Its reaction energy is that of a lower form of the product, to which no way was calculated."]}}, "other_reactions": [{"equation": "Ru(tmm)(CO)₃ → Ru(tmm)(CO)₂* + CO", "r²SCAN+rVV10": {"reaction_energy_with_the_by_product_in_the_gas_eV": 1.17}}]}}, "inhibitor_on_the_clean_surfaces": {"Ru(0001)": {"whole_molecule": {"held_by": "1 bond between its C and the face's Ru and 2 bonds between its O and the face's Ru", "shortest_distances_Å": {"its C to the face's Ru": 2.13, "its O to the face's Ru": 2.16}, "its_most_stretched_bond": "C–O, by 17%", "bader_charge_of_the_bound_molecule_e": -0.61, "binding_energy_eV": {"r²SCAN+rVV10": -1.29, "rev-vdW-DF2": -1.06, "optB88-vdW": -1.05, "spread": "0.24 eV (19%)"}, "vibrations": "calculated", "desorption": {"log10_prefactor_per_second_at_250_C": 18.6, "log10_rate_constant_per_second": {"r²SCAN+rVV10": [3.7, 6.6, 8.5], "rev-vdW-DF2": [6.4, 8.8, 10.3], "optB88-vdW": [6.6, 8.9, 10.4], "spread": [2.9, 2.3, 1.9]}}}, "fastest_reaction_by_r²SCAN+rVV10_at_250_C": {"equation": "acetone → C₃H₅O* + H*, by C–H scission", "doubts": ["Some of these results are doubtful; see the notes after them."], "sort": "scission of one of its C–H bonds", "lengths_at_its_top_Å": {"C–H, parting": 1.39}, "bader_charge_of_the_gas's_atoms_at_its_end_e": -0.9, "reaction_energy_eV": {"r²SCAN+rVV10": -1.96, "rev-vdW-DF2": -1.62, "optB88-vdW": -1.48, "spread": "0.48 eV (24%)"}, "vibrations": "calculated", "log10_prefactor_per_second_at_250_C": 12.9, "notes_on_the_results": {"doubts": ["Its reaction energy is that of a lower form of the product, to which no way was calculated."]}}}, "SiOCH": {"cell": "1.45 nm², 109 atoms before the gas, 1×1 k-points and 540 eV", "whole_molecule": {"held_by": "1 hydrogen bond between its O and the face's H", "shortest_distances_Å": {"its O to the face's H": 1.7}, "bader_charge_of_the_bound_molecule_e": 0.03, "binding_energy_eV": {"r²SCAN+rVV10": -0.83, "rev-vdW-DF2": -0.79, "optB88-vdW": -0.98, "HSE06-D3(BJ)": -0.86, "ωB97M-V": -0.84, "spread": "0.19 eV (23%)"}, "vibrations": "calculated", "desorption": {"log10_prefactor_per_second_at_250_C": 16.8, "log10_rate_constant_per_second": {"r²SCAN+rVV10": [8.2, 9.9, 11.0], "rev-vdW-DF2": [8.7, 10.2, 11.3], "optB88-vdW": [6.5, 8.5, 9.8], "HSE06-D3(BJ)": [7.8, 9.5, 10.7], "ωB97M-V": [8.1, 9.8, 10.9], "spread": [2.2, 1.7, 1.5]}}}, "fastest_reaction_by_r²SCAN+rVV10_at_250_C": {"equation": "O–H* + acetone → O–(acetone·H)*", "doubts": ["Some of these results are doubtful; see the notes after them."], "sort": "addition of the face's O–H across its C=O bond", "lengths_at_its_top_Å": {"O–H, parting": 1.59, "H–O, forming": 1.03, "C–O, forming": 2.19}, "bader_charge_of_the_gas's_atoms_at_its_end_e": 0.05, "reaction_energy_eV": {"r²SCAN+rVV10": -0.48, "rev-vdW-DF2": -0.36, "optB88-vdW": -0.47, "HSE06-D3(BJ)": -0.49, "ωB97M-V": -0.5, "spread": "0.14 eV (29%)"}, "vibrations": "calculated", "log10_prefactor_per_second_at_250_C": 12.0, "notes_on_the_results": {"doubts": ["By r²SCAN+rVV10 at 250 °C its product mostly falls back, so its rate rests on the assumed further step, and would be higher if that is quicker."]}}, "other_reactions": [{"equation": "acetone → C₃H₆O(CH₃)*, with what it took from the face in brackets", "r²SCAN+rVV10": {"reaction_energy_eV": -1.54}}]}}, "inhibitor_layers": {"Ru(0001)": {"form": "a layer of C₃H₅O from acetone, held by C–Ru and O–Ru bonds (acetone → C₃H₅O* + ½ H₂)", "molecules_in_the_cell": 7, "molecules_per_nm2": 4.4, "height_Å": 4.4, "bonds_to_the_face": {"C–Ru": {"for_each_molecule": 2.1, "mean_Å": 2.29}, "O–Ru": {"for_each_molecule": 1.3, "mean_Å": 2.17}}, "share_of_the_face_hidden_from_above": 0.93, "widest_opening_from_above_Å": 1.4, "widest_opening_with_one_missing_Å": 2.0, "energy_of_adding_the_first_eV": {"r²SCAN+rVV10": -1.31, "rev-vdW-DF2": -1.09, "optB88-vdW": -1.02, "spread": "0.29 eV (22%)"}}, "SiOCH": {"no_layer": "No layer was built, since by r²SCAN+rVV10 the whole molecule leaves within a second even at 100 °C, and no reaction that was found would leave a lasting product within an hour at 1 kPa and up to 400 °C."}}, "precursor_on_a_full_layer": {"Ru(0001)": {"cell": "1.57 nm², with 163 atoms in the slab and its layer, 2×2 k-points and a cutoff of 540 eV", "doubts": ["Some of these results are doubtful; see the notes after them."], "whole_molecule": {"held_by": "no bond or hydrogen bond, going by distances", "shortest_distances_Å": {"its H to an inhibitor's H": 2.17}, "height_of_its_Ru_above_the_undisturbed_layer's_highest_heavy_atom_Å": 1.7, "bader_charge_of_the_bound_molecule_e": -0.02, "binding_energy_eV": {"r²SCAN+rVV10": -0.72, "rev-vdW-DF2": -0.61, "optB88-vdW": -0.85, "spread": "0.24 eV (33%)"}, "vibrations": "estimated", "desorption": {"log10_prefactor_per_second_at_250_C": 17.6, "log10_rate_constant_per_second": {"r²SCAN+rVV10": [10.3, 11.7, 12.6], "rev-vdW-DF2": [11.6, 12.8, "at once"], "optB88-vdW": [8.8, 10.5, 11.6], "spread": [2.8, 2.3, null]}}}, "other_reactions": [{"equation": "Ru(tmm)(CO)₃ → C₇H₅O₃Ru* + H*, by C–H scission", "doubts": ["Its product was made from a whole precursor that had reached the metal, by moving one H atom, and no path to that form was searched.", "Some of these results are doubtful; see the notes after them."], "notes_on_the_results": {"doubts": ["Its saddle wasn't followed down to the reactants and the products.", "The search moved inhibitors by up to 3.7 Å across the face, and the energies include that. No barrier to those moves was calculated, so the layer may block more than this shows."]}}], "notes_on_the_results": {"doubts": ["The whole precursor also has a lower state between the inhibitors. In r²SCAN+rVV10 it lies at -1.66 eV from the gas, and a held structure on that way in at -0.25. The rates don't wait in it, and so may be too high where it's cool."]}}}, "precursor_on_a_layer_with_one_molecule_missing": {"Ru(0001)": {"cell": "1.57 nm², with 154 atoms in the slab and its layer, 2×2 k-points and a cutoff of 540 eV", "whole_molecule": {"held_by": "no bond or hydrogen bond, going by distances", "shortest_distances_Å": {"its H to an inhibitor's H": 2.15}, "height_of_its_Ru_above_the_undisturbed_layer's_highest_heavy_atom_Å": 2.1, "bader_charge_of_the_bound_molecule_e": -0.03, "binding_energy_eV": {"r²SCAN+rVV10": -0.68, "rev-vdW-DF2": -0.65, "optB88-vdW": -0.95, "spread": "0.30 eV (44%)"}, "vibrations": "estimated", "desorption": {"log10_prefactor_per_second_at_250_C": 17.6, "log10_rate_constant_per_second": {"r²SCAN+rVV10": [10.8, 12.1, 13.0], "rev-vdW-DF2": [11.1, 12.4, "at once"], "optB88-vdW": [7.5, 9.5, 10.7], "spread": [3.6, 2.9, null]}}}, "other_reactions": [{"equation": "Ru(tmm)(CO)₃ → C₇H₅O₃Ru* + H*, by C–H scission", "doubts": ["Its product was made from a whole precursor that had reached the metal, by moving one H atom, and no path to that form was searched.", "Some of these results are doubtful; see the notes after them."], "r²SCAN+rVV10": {"reaction_energy_eV": -2.79}, "notes_on_the_results": {"doubts": ["Its saddle wasn't followed down to the reactants and the products.", "The search moved inhibitors by up to 4.1 Å across the face, and the energies include that. No barrier to those moves was calculated, so the layer may block more than this shows."]}}], "notes_on_the_results": {"doubts": ["The whole precursor binds more strongly once it has entered between the inhibitors, which is listed as a reaction."]}}}, "comparison": {"about": "These are calculated steps on ideal slabs, and no forecast of whether or where a film grows, even where the methods agree. A rule that we built on such steps called 22 of 50 published cases of selective deposition rightly (44%), where always saying “no selectivity” gets 25. What follows comes from the same states as the rates above. The precursor's uptake is how often an empty site gains it for at least a second. Where the bound molecule stays that long, every collision is assumed to count, less any that a calculated saddle before that state turns back. Otherwise it's the collisions times the chance of its likeliest reaction that leaves its central atom there. It has a range where a product can fall back or carry that atom off, or where the whole molecule, if it ignored its neighbours, would fill most sites but leaves within a second, as the further step that uses that state up takes a second or no time. Where r²SCAN+rVV10 has a by-product leave within that second, its calculated exit is the further step, and gives no range. By our own criterion the inhibitor stays where a lone molecule takes the layer's form within 100 s at 100 Pa, and then can't return to the gas within a second. A form that loses an H to a metal, or an acidic one to a bare metallic nitride's N or a metal's adsorbed O (whose hop to the metal is assumed), stays instead unless it's over 0.2 eV uphill in free energy, with that H adsorbed or gone as H₂ at 0.1 Pa, and always where we lack the H's energy. The layer is then taken to be complete, unless heat removes one of its molecules, or takes one over the top of a scission on a metal (other than a β hydrogen's), within a second, which may only thin it, and the precursor then has no rate. Nor has it where a form that wouldn't last crosses such a top, or loses one of two fragments other than H, sooner than it returns to the gas. Otherwise, where no form stays the surface is taken to be clean, though a few molecules may still break there, and where only another form does, whose layer wasn't calculated, the precursor has no rate. A layer is full by our own cut-off on what a further molecule gains, and a missing molecule's site is as it was before the inhibitor came. Further bonds, cross-links and reactions of a molecule's leftover ligands are left out, and only a few sorts of loss were searched. A form that has given off a by-product is assumed not to return, though on a hydroxylated oxide it might, by taking a neighbouring OH's proton.", "the_inhibitor's_fate": {"Ru(0001)": {"note": "These leave out its decomposition, which has no calculated rate.", "r²SCAN+rVV10": ["stays unless it decomposes", "stays unless it decomposes", "stays unless it decomposes"], "rev-vdW-DF2": ["stays unless it decomposes", "stays unless it decomposes", "stays but may not fill its layer"], "optB88-vdW": ["stays unless it decomposes", "stays unless it decomposes", "stays but may not fill its layer"]}, "SiOCH": {"r²SCAN+rVV10": ["reacts too slowly to stay", "reacts too slowly to stay", "reacts too slowly to stay"], "rev-vdW-DF2": ["reacts too slowly to stay", "reacts too slowly to stay", "reacts too slowly to stay"], "optB88-vdW": ["reacts too slowly to stay", "reacts too slowly to stay", "reacts too slowly to stay"], "HSE06-D3(BJ)": ["reacts too slowly to stay", "reacts too slowly to stay", "reacts too slowly to stay"], "ωB97M-V": ["reacts too slowly to stay", "reacts too slowly to stay", "reacts too slowly to stay"]}}, "log10_of_the_precursor's_uptake_on_Ru(0001)_over_that_on_SiOCH": {"without the inhibitor": {"r²SCAN+rVV10": [11.0, 10.3, "8.9 to 11.4"], "rev-vdW-DF2": [11.2, "9.9 to 11.8", "9.0 to 12.7"], "optB88-vdW": [8.2, "7.5 to 8.8", "7.0 to 10.2"], "spread": [3.0, 3.0, 2.5]}}, "at_250_C": {"the inhibitor": "By r²SCAN+rVV10, on Ru(0001) the inhibitor stays unless it decomposes, and on SiOCH it reacts too slowly to stay. On Ru(0001) no rate is given for the layer's loss by heat or H₂. The film's own surface is like Ru(0001), so in this model further doses of the inhibitor would fare on the film as they do there.", "without the inhibitor": "By r²SCAN+rVV10, on Ru(0001) the precursor binds by 4.2 eV and stays, and is assumed to be taken up at every collision, which is an upper limit, as any barrier on its way in is left out. On Ru(0001) its bound state already has a bond far longer than in the gas, and so is partly reacted. On SiOCH the precursor is taken up by reacting (O–H* + Ru(tmm)(CO)₃ → O–Ru(CO)₃(tmm·H)*), at about 10^-6 s⁻¹. On SiOCH that reaction may have an easier way than the one that is given, so the rate may be too low. Its calculated uptake is at least tenfold faster on Ru(0001) by all 3 methods."}}, "run_times": {"about": "Measured hours of all the calculations that this pair draws on, most of which other records share. A card is a GPU.", "programs": ["dft", "dft", "PET-MAD-S 1.6.0", "simple-dftd3 1.7"], "r²SCAN+rVV10": {"core_hours": 1293.54}, "rev-vdW-DF2": {"core_hours": 214.88}, "optB88-vdW": {"core_hours": 184.49}, "HSE06-D3(BJ)": {"core_hours": 14.09, "card_hours": 0.05}, "ωB97M-V": {"core_hours": 38.2, "card_hours": 0.1}, "searches, and other runs": {"core_hours": 412.17, "card_hours": 0.21}}}